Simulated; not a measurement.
{"formula": "Ag2Te2O7", "space_group": "Imma", "property": "Seebeck coefficient against doping and temperature", "of": {"carriers": "holes"}, "method": {"name": "Boltzmann equation at a constant relaxation time, on r²SCAN's bands with spin–orbit coupling", "program": "The DFT code and BoltzTraP2 26.3.1", "known_error": "In our tests on six undoped semimetals at 300 K, it had the wrong sign in four, and missed the measured coefficients by 9 to 177 μV/K. In later tests with the DFT code on ScAs and WSi₂, whose bands overlap by over 1 eV, it had the right signs, and missed their small coefficients by up to 7 μV/K. In our tests on 18 doped crystals with gaps under 1 eV in r²SCAN, it missed 76 measured coefficients by 24 μV/K in the median, and nine in ten by under 100."}, "notes": ["BoltzTraP2 interpolated the bands from 161 k-points that symmetry leaves distinct, and misses further points near the edges by about 1 meV.", "Each mass is that of one parabolic band with as many holes and the same conductivity or Seebeck coefficient. Those are of the holes alone, and count the undoped crystal's own among them.", "The values without an axis are for grains of all orientations side by side.", "While one sign of carrier conducts, the coefficient depends on how the relaxation time changes with energy, and not on its length. The second set of values has scattering in proportion to the density of states, which in doped crystals missed measurements by more, nearly always falling short, and sometimes had the wrong sign. Among undoped semimetals it had the measured sign in CoSi, NbP, NbAs, TaAs and ScAs, but on r²SCAN's bands not in Fe₂VAl.", "Doping only moves the Fermi level in the static crystal's bands, which is crude at 10²¹ per cm³. Phonon drag and polarons are left out, and whether the crystal can be so doped or so heated isn't calculated.", "The remaining notes are on the crystal's structure and ground state.", "r²SCAN puts Cu's and Ag's filled d levels too high, so such a compound's gap is typically 0.8 to 1.5 eV too narrow, and can close."], "caution": "Some of these results are doubtful; see the notes after them.", "structure": {"cell": {"a": 7.299, "b": 10.229, "c": 7.578}, "sites": [["Ag", "4a", 0, 0, 0], ["Ag", "4c", 0.25, 0.25, 0.25], ["Te", "4b", 0, 0, 0.5], ["Te", "4d", 0.25, 0.25, 0.75], ["O", "4e", 0, 0.25, 0.8394], ["O", "8h", 0, 0.0837, 0.2826], ["O", "16j", 0.2023, 0.1205, 0.5731]], "relaxed_in": "r²SCAN", "starting_structure": "a calculated one from the Materials Project"}, "values": {"net_doping_per_cm3": [1e+18, 1e+19, 1e+20, 1e+21], "seebeck_coefficient_microvolt_per_K": {"300 K": [-67, -66, -51, 70], "600 K": [-81, -81, -79, -25], "900 K": [-88, -88, -88, -70]}, "seebeck_coefficient_with_scattering_by_density_of_states_microvolt_per_K": {"300 K": [-124, -126, -142, -190], "600 K": [-107, -108, -116, -170], "900 K": [-97, -97, -102, -143]}, "seebeck_coefficient_by_axis_microvolt_per_K": {"a": {"300 K": [-91, -91, -84, 61], "600 K": [-92, -92, -92, -48], "900 K": [-95, -95, -96, -84]}, "b": {"300 K": [-57, -55, -36, 81], "600 K": [-75, -75, -72, -15], "900 K": [-84, -84, -84, -67]}, "c": {"300 K": [-56, -54, -38, 59], "600 K": [-79, -78, -75, -17], "900 K": [-84, -84, -84, -57]}}, "conductivity_over_relaxation_time_1e18_per_ohm_m_s": {"300 K": [5.7, 5.6, 5.1, 5.6], "600 K": [12, 12, 11, 8.2], "900 K": [19, 18, 18, 13]}, "conductivity_over_relaxation_time_by_axis_1e18_per_ohm_m_s": {"a": {"300 K": [5.1, 5.0, 4.3, 3.6], "600 K": [12, 11, 11, 7.0], "900 K": [18, 18, 17, 12]}, "b": {"300 K": [7.3, 7.2, 6.6, 8.3], "600 K": [15, 15, 14, 11], "900 K": [23, 22, 21, 16]}, "c": {"300 K": [4.7, 4.7, 4.3, 4.9], "600 K": [9.6, 9.5, 8.8, 6.7], "900 K": [15, 15, 14, 10]}}, "undoped_seebeck_coefficient_microvolt_per_K": {"300 K": -67, "600 K": -81, "900 K": -88}, "undoped_seebeck_coefficient_with_scattering_by_density_of_states_microvolt_per_K": {"300 K": -124, "600 K": -107, "900 K": -97}, "undoped_seebeck_coefficient_by_axis_microvolt_per_K": {"a": {"300 K": -91, "600 K": -92, "900 K": -95}, "b": {"300 K": -57, "600 K": -75, "900 K": -84}, "c": {"300 K": -56, "600 K": -79, "900 K": -84}}, "undoped_conductivity_over_relaxation_time_1e18_per_ohm_m_s": {"300 K": 5.7, "600 K": 12, "900 K": 19}, "undoped_conductivity_over_relaxation_time_by_axis_1e18_per_ohm_m_s": {"a": {"300 K": 5.1, "600 K": 12, "900 K": 18}, "b": {"300 K": 7.3, "600 K": 15, "900 K": 23}, "c": {"300 K": 4.7, "600 K": 9.6, "900 K": 15}}, "undoped_carriers_of_each_sign_per_cm3": {"300 K": 1.3e+20, "600 K": 2.6e+20, "900 K": 4e+20}, "fermi_level_below_the_valence_band_top_eV": {"300 K": [-0.03, -0.02, -0.01, 0.04], "600 K": [-0.08, -0.08, -0.07, 0.0], "900 K": [-0.14, -0.14, -0.13, -0.05]}, "conductivity_mass_in_electron_masses": {"300 K": [5.3, 5.3, 5.4, 6.4], "600 K": [8.7, 8.7, 8.7, 9.5], "900 K": [11, 11, 12, 12]}, "seebeck_mass_in_electron_masses": {"300 K": [5.9, 5.9, 5.9, 5.9], "600 K": [5.3, 5.3, 5.3, 5.1], "900 K": [4.7, 4.7, 4.7, 4.6]}, "highest_power_factor_over_relaxation_time_1e10_W_per_m_K2_s": {"300 K": 2.8}, "doping_at_that_power_factor_per_cm3": {"300 K": 1e+21}, "seebeck_coefficient_at_that_power_factor_microvolt_per_K": {"300 K": 70}, "overlap_of_these_bands_eV": 0.04}, "ground_state": {"method": "r²SCAN", "program": "dft", "energy_above_hull_meV_per_atom": 0, "magnetic_order": "none"}, "notes_on_the_results": {"notes": ["The undoped crystal's own electrons and holes change the coefficient by 10 μV/K or more up to 10²¹ per cm³ at 300 K, up to 10²¹ at 600 K and up to 10²¹ at 900 K, and the second set's often at heavier doping and lower temperature too. Those values, of which some even have their sign reversed, hang on the overlap, and on giving electrons and holes the same relaxation time. r²SCAN can close a real gap. HSE06 gives these bands a gap of 0.65 eV.", "The holes are so heavy that they may hop rather than move in bands, which the calculation assumes.", "The bands have an overlap of 0.04 eV, against a gap or overlap of under 0.05 eV without spin–orbit coupling. A narrow gap or an overlap can change much with the method, and these results with it.", "Within 0.3 eV of their top, the valence bands have maxima at Γ (one valley), at Γ (one valley, 0.10 eV lower) and at a point near k = (0.28, 0, 0.28) (2 valleys, 0.26 eV lower). Here k is in the reciprocal axes of the conventional cell. Valleys with a barrier of under 15 meV between them count as one.", "If the real crystal has a gap, even HSE06 may leave it too narrow or closed, since the structure was relaxed without one, which can move the bonds that set it.", "The undoped values hang on the overlap, and the coefficient above all on the assumption that electrons and holes have the same relaxation time.", "The highest power factor is sought among the dopings of 10¹⁷ to 10²¹ per cm³ that give the coefficient the carriers' own sign, and leave the Fermi level within 0.5 eV of the overlap. At 300 K it is still rising at one of those limits. At 600 and 900 K there is no such doping. At 300 K its coefficient is under 100 μV/K in size, so the carriers' own conduction of heat would leave a poor thermoelectric.", "The remaining notes are on the crystal's structure and ground state.", "Spin–orbit coupling takes the ground state's density of states at the Fermi level from 0.09 to 0.04 per eV per atom."]}, "run_times": {"this_property": ["r²SCAN+SOC single point with band energies, 4 runs (22 atoms, 192 k-points): from 35 s (bands at 10 k-points) to 76 s (bands at 80 k-points) on 16 vCPUs (AMD EPYC), summing to 3.4 min.", "BoltzTraP2, band interpolation and Boltzmann transport (22 atoms, 11 bands, 161 irreducible k-points): 8 s on 4 vCPUs (Intel Xeon).", "BoltzTraP2, band interpolation and search for valleys (22 atoms, 11 bands, 161 irreducible k-points): 5 s on 4 vCPUs (Intel Xeon).", "Together these used 56 vCPU-minutes."]}}